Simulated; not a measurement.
{"formula": "Mo3CrRh4", "space_group": "I4/mmm", "property": "magnetocrystalline anisotropy and orbital moments", "method": {"name": "r²SCAN with spin–orbit coupling, in the projected form, by second variation, summed by tetrahedra", "program": "dft", "known_error": "On 20 ferromagnetic metals in our tests, given their measured structures and orders, it had the measured easy direction for 16 and the anisotropy constant within a factor of two for 10, but another order can reverse its sign. r²SCAN has no unique form for spins that can tilt. On 60 random magnets with small cells, in the DFT code but with smearing, older PAW data and coarser k-meshes, the spin–orbit part in its multicollinear form, which we trust less, differed from the projected form's by a median of 21%, and had the other sign for 6. In the projected form, second variation came within 10% of self-consistent runs for 56 of the 58 of those that had both."}, "notes": ["In the calculated order, spins are opposed in all of the Cr–Cr pairs at 3.84 Å and in none at 5.43 Å. The real crystal's pattern can be another.", "The anisotropy is for 0 K, and includes the dipolar energy. We haven't tested the orbital moments against measurements.", "An element's sites are numbered as they come in the structure.", "The remaining notes are on the crystal's structure and ground state.", "r²SCAN puts the magnetic metals Cr, Fe and Co too low in energy beside many of their compounds, so one that has been made can seem unstable, most of all where that element is among its competing phases.", "r²SCAN can give a metal moments that are too large, or that the real one lacks, and can choose the wrong order."], "structure": {"cell": {"a": 3.843, "c": 15.366}, "sites": [["Mo", "2a", 0, 0, 0], ["Mo", "4e", 0, 0, 0.2513], ["Cr", "2b", 0, 0, 0.5], ["Rh", "8g", 0, 0.5, 0.1227]], "relaxed_in": "r²SCAN", "starting_structure": "a calculated one from the Alexandria database"}, "values": {"anisotropy_constant_MJ_per_m3": -0.54, "anisotropy_energy_meV_per_magnetic_atom": -0.38, "easy_plane_at_right_angles_to": "c", "direction_is_clear_of_the_k_point_error": true, "orbital_moments_μB": {"spins along c": {"Mo1": 0.001, "Mo2": 0.001, "Cr": -0.011}, "spins along [110]": {"Mo1": 0.004, "Mo2": -0.003, "Cr": -0.001}}}, "ground_state": {"method": "r²SCAN", "program": "dft", "energy_above_hull_meV_per_atom": 52, "magnetic_order": "antiferromagnetic"}, "notes_on_the_results": {"notes": ["Spin–orbit coupling is added to the collinear state by second variation. In r²SCAN the spin moments within atomic spheres are Mo1 ±0.04, Mo2 ±0.07, Cr ±2.30 μB.", "The spins lie in the plane at right angles to c. Along c they cost 0.382 meV per magnetic atom more, so K = −0.54 MJ/m³, to within about 0.04 from the k-points and how they are summed. Within the plane, [110] is easier than [1 −1 0] by 0.066 meV per magnetic atom. The order has less symmetry than the crystal, and this is for the domain whose spins are reversed by the shortest step along [1 −1 1] and kept by that along [111].", "In meV per magnetic atom, the energy along [110] less that along c is made of −0.348 from spin–orbit coupling in second variation with smearing, −0.046 from removing the smearing and +0.013 from the dipolar fields between the atoms (without a sample's shape). Half the change in each element's spin–orbit energy is Mo −0.214, Cr −0.049, Rh −0.076. That splits what two elements cause together equally between them, and would add up to the first part if second order were exact.", "Orbital moments are means over a site's atoms, projected on orthogonalised (Löwdin) atomic orbitals, in second variation, and positive where parallel to the atom's spin.", "The dipolar part is summed over the spin density of the run without spin–orbit coupling. It leaves out each atom's field on itself, taking an atom to be all the points that lie nearest to it. With touching spheres as the atoms, it would be +0.014 meV per magnetic atom, in place of +0.013.", "In its projected form, r²SCAN sees the spin density only along the direction that is being tested, so a tilt of the spins away from that direction has no exchange field.", "The finest k-mesh has 1,536 points. The directions' energies are summed on it by tetrahedra, which have no smearing but converge more slowly with the k-mesh. The density, the spin and orbital moments and the elements' shares have a Gaussian smearing of 0.1 eV. The PAW data and the cutoff, of 528 eV, are the defaults of the DFT code."]}, "run_times": {"this_property": ["r²SCAN single point (16 atoms, 192 k-points, spin-polarised): 26 s on 8 vCPUs (Intel Xeon).", "NumPy and SciPy, dipolar sum over the spin density: 5 s on 8 vCPUs (Intel Xeon).", "r²SCAN single point with force-theorem magnetic anisotropy, continued from the converged state (16 atoms, 192 k-points, 1,536-point k-mesh for the non-self-consistent bands, spin-polarised): 4.5 min on 8 vCPUs (Intel Xeon).", "Together these used 40 vCPU-minutes."]}}